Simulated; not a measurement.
{"formula": "Mn3Co", "space_group": "Immm", "property": "electric field gradients and quadrupole couplings", "method": {"name": "r²SCAN", "program": "dft", "known_error": "In our tests on 74 crystals, none a known magnet or with a U, 83 quadrupole couplings lay typically 10% from the measured ones, but small ones can be far off, and in four salts with nearly degenerate d orbitals Fe's Mössbauer splittings were mostly 1.6 to 3 times too large."}, "notes": ["The gradients are for atoms at rest. Vzz is the tensor's principal value of largest size. A coupling is the size of eQVzz/h, for the isotope's tabulated quadrupole moment Q (Stone, IAEA, INDC(NDS)-0833, 2021). A site's number counts its element's sites in the structure's order.", "The gradients are those of the magnetic state, whose order, uneven filling of the orbitals or slight distortion can give a site a gradient or an asymmetry that the structure's symmetry forbids. Where it makes a site's atoms differ, the largest is given. An NQR line leaves out the hyperfine field of that order, which would split it.", "The remaining notes are on the crystal's structure and ground state.", "r²SCAN puts the magnetic metals Cr, Fe and Co too low in energy beside many of their compounds, so one that has been made can seem unstable, most of all where that element is among its competing phases.", "r²SCAN can give a metal moments that are too large, or that the real one lacks, and can choose the wrong order.", "r²SCAN's large moments on Mn made several metals' volumes over 5% too large in our tests."], "caution": "Some of these results are doubtful; see the notes after them.", "values": {"sites": {"Mn1": {"Vzz_1e21_V_per_m2": -3.22, "asymmetry": 0.82, "isotope": "55Mn", "quadrupole_coupling_size_MHz": 25.7, "highest_NQR_line_MHz": 7.0}, "Mn2": {"Vzz_1e21_V_per_m2": 0.42, "asymmetry": 0.74, "isotope": "55Mn", "quadrupole_coupling_size_MHz": 3.31, "highest_NQR_line_MHz": 0.915}, "Co": {"Vzz_1e21_V_per_m2": 1.53, "asymmetry": 0.92, "Vzz_axis": "along c", "isotope": "59Co", "quadrupole_coupling_size_MHz": 15.5, "highest_NQR_line_MHz": 3.02}}}, "structure": {"cell": {"a": 3.097, "b": 4.117, "c": 8.114}, "sites": [["Mn", "2a", 0, 0, 0], ["Mn", "4j", 0.5, 0, 0.2535], ["Co", "2c", 0.5, 0.5, 0]], "relaxed_in": "r²SCAN", "starting_structure": "a calculated one from the Alexandria database"}, "ground_state": {"method": "r²SCAN", "program": "dft", "energy_above_hull_meV_per_atom": 46, "magnetic_order": "antiferromagnetic"}, "notes_on_the_results": {"notes": ["By Löwdin's projections, Co's d orbitals hold 7.85 electrons, and dxy + dx²−y² − (dxz + dyz)/2 − dz² is +0.02, with z along the axis of Vzz. These counts move charge from anions to cations, so they compare only between sites with like neighbours, and to about 0.03 electron. A positive imbalance makes Vzz more positive, but uneven p orbitals, which aren't counted, often outweigh it.", "At Mn1 and Mn2, a coarser mesh of k-points may change the gradient by up to a quarter, or by 0.04 × 10²¹ V/m² where it is small.", "Where the asymmetry is near 1, Vzz's sign and axis say little.", "The remaining notes are on the crystal's structure and ground state.", "The crystal's relaxation moved far from the starting structure.", "The crystal's relaxation began in space group Imm2 with 4 atoms in the primitive cell, and ended within 0.03 Å of the higher symmetry of space group Immm."]}, "run_times": {"this_property": ["r²SCAN single point with electric field gradients, 2 runs (8 atoms, spin-polarised): 26 s (1,800 k-points) and 66 s (3,724 k-points) on 16 vCPUs.", "r²SCAN single point (8 atoms, 864 k-points, spin-polarised): 14 s on 16 vCPUs (AMD EPYC).", "Together these used 28 vCPU-minutes."]}}